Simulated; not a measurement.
{"formula": "ZnCo2O4", "space_group": "Fd-3m", "property": "an insulator's optical gap, which is its quasiparticle gap less the exciton's binding", "method": {"name": "G₀W₀ with the Bethe–Salpeter equation, starting from the crystal as relaxed in r²SCAN+U (U = 2.3 eV on Co)", "program": "dft", "as_run": ["Optical gap by G₀W₀ and the Bethe–Salpeter equation, in the DFT code, from r²SCAN's states on its structure from r²SCAN+U. Spin–orbit coupling, phonons and the ions' screening are left out. G₀W₀'s gap includes the effect of the self-energy's off-diagonal terms."], "by_quantity": ["optical gap: G₀W₀ and the Bethe–Salpeter equation, for the lowest exciton, which may be dark or indirect"], "in_general": "The lowest singlet exciton's binding energy is taken off G₀W₀'s gap from r²SCAN. Spin–orbit coupling, phonons and the ions' screening are left out. The result missed 45 measured optical gaps above 3 eV by 0.4 eV on average, against HSE06's 0.8. It averaged 0.3 eV too low above 5 eV. Those tests extrapolated the basis, where this calculation takes the DFT code's correction for it, and their errors needn't hold where compact d or f levels form a band edge. None of these tests had the self-energy's off-diagonal terms. The DFT code calculates the quasiparticle levels and solves the equation. Our own scripts extrapolate both in k-points, apply the DFT code's correction for the incomplete basis and the effect of its off-diagonal terms, subtract the binding from the gap, and use the Wannier–Mott formula for an exciton that is too wide.", "caveats": ["No parameter was fitted to measurement, but r²SCAN is G₀W₀'s usual start here because it came nearest to measured gaps in tests, which may have included this crystal."]}, "caution": "Some of these results are doubtful; see the notes after them.", "structure": {"origin_choice": 2, "cell": {"a": 8.068}, "sites": [["Zn", "8a", 0.125, 0.125, 0.125], ["Co", "16d", 0.5, 0.5, 0.5], ["O", "32e", 0.2638, 0.2638, 0.2638]], "relaxed_in": "r²SCAN+U (U = 2.3 eV on Co)", "starting_structure": "a calculated one from the Materials Project"}, "values": {"optical_gap_by_G₀W₀_and_the_Bethe–Salpeter_equation_in_eV": 1.7, "energy_of_the_lowest_direct_exciton_by_G₀W₀_and_the_Bethe–Salpeter_equation_in_eV": 1.73, "excess_of_the_least_direct_gap_over_the_band_gap_by_G₀W₀_before_the_exciton_in_eV": 0.03, "binding_energy_of_the_exciton_that_the_optical_gap_counts_in_eV": 0.87, "band_gap_by_G₀W₀_before_the_exciton_in_eV": 2.57, "is_found_to_have_a_dark_or_weak_lowest_exciton_with_no_bright_line_within_0.4_eV_(counted_as_no_if_its_brightness_isn't_calculated)": true}, "notes_on_the_results": {"notes": ["Optical gap by G₀W₀ and the Bethe–Salpeter equation, in the DFT code, from r²SCAN's states on its structure from r²SCAN+U. Spin–orbit coupling, phonons and the ions' screening are left out. G₀W₀'s gap includes the effect of the self-energy's off-diagonal terms.", "Band gap by G₀W₀: 2.57 eV, indirect, from a point near k = (1, 0.17, 0.17) to a point near k = (0.89, 0, 0). At their nearest, the two edges' k-points lie 0.20 Å⁻¹ apart. The least direct gap is 2.60 eV, at X. Here k is in the reciprocal axes of the conventional cell. The band gap includes −0.07 eV from the DFT code's correction for its incomplete basis, and 0.00 eV from the self-energy's off-diagonal terms, which let the bands mix. The exciton's binding energy is calculated without either.", "On r²SCAN's bands, all moved by one shift, the equation binds the lowest singlet exciton by 0.91 eV below the least direct gap, with an electronic permittivity of 6.35 in the random-phase approximation, after numerical corrections to the 0.89 and 0.89 eV that meshes of 216 and 343 k-points give. On G₀W₀'s own levels, by a run on a coarse mesh, that becomes 0.87 eV.", "The lowest singlet (3 states alike) is dark, with an oscillator strength under 0.0001 per nm³. It sets the optical gap all the same, since it can still absorb a little, by itself or with a phonon. Where the first bright line lies isn't settled.", "Optical gap: 1.70 eV, with a numerical error of about 0.25 eV. That error's share from the basis isn't measured for this crystal, but is taken as 40% of G₀W₀'s correction for it, and at least 0.25 eV. The binding energy is taken off the band gap, which lies a little under the least direct one.", "Where r²SCAN mixes Zn's filled 3d levels into the valence top, the off-diagonal terms can undo part of that and raise the top, though no second code has checked by how much. Any remark on the bands' order is for the states before they mix.", "The compact d levels of Co and Zn converge very slowly with the basis in GW, so where they form a band edge, the gap rests on the DFT code's correction for that basis, and may be off by a few tenths of an eV. But its accuracy isn't established for Co and Zn, where the error may be larger. If the gap lies between d levels of Co, it is among the least sure in GW, and two starts can differ by over 0.5 eV.", "The self-energy's off-diagonal terms, which G₀W₀ usually leaves out, are included here. They change its band gap by 0.00 eV, and that figure may be off by an amount that isn't measured for this crystal."], "on_the_method": {"caveats": ["The compact d levels of Co and Zn converge very slowly with the basis in GW, so where they form a band edge, the gap rests on the DFT code's correction for that basis, and may be off by a few tenths of an eV. But its accuracy isn't established for Co and Zn, where the error may be larger.", "The self-energy's off-diagonal terms, which G₀W₀ usually leaves out, are included here. They change its band gap by 0.00 eV, and that figure may be off by an amount that isn't measured for this crystal."], "uncertainty_of_the_calculation": {"optical gap": "0.25 eV"}}}, "run_times": {"this_calculation": ["G₀W₀@r²SCAN quasiparticle energies with their ground state, 2 runs (14 atoms, 368 bands, 100 eV screening cutoff): 12 s (16 k-points) and 41 s (4×4×4 k-mesh) on 4 vCPUs (Intel Xeon).", "G₀W₀@r²SCAN quasiparticle energies without the basis correction, with their ground state (14 atoms, 4×4×4 k-mesh, 368 bands, 100 eV screening cutoff): 73 s on 4 vCPUs (Intel Xeon).", "G₀W₀@r²SCAN quasiparticle energies with the basis correction, with their ground state (14 atoms, 4×4×4 k-mesh, 285 bands, 100 eV screening cutoff): 90 s on 4 vCPUs (Intel Xeon).", "G₀W₀@r²SCAN quasiparticle energies with the basis correction and off-diagonal terms, with their ground state (14 atoms, 4×4×4 k-mesh, 285 bands, 100 eV screening cutoff): 60 s on 4 vCPUs (Intel Xeon).", "r²SCAN+U single point with band energies (14 atoms, 7×7×7 k-mesh, bands at 3 k-points): 4 s on 4 vCPUs (AMD EPYC).", "r²SCAN single point, 2 runs (14 atoms): 5 s (7×7×7 k-mesh) and 6 s (4×4×4 k-mesh) on 4 vCPUs.", "r²SCAN single point with band energies, 6 runs (14 atoms): from 3 s (4×4×4 k-mesh, bands at 7 k-points) to 7 s (7×7×7 k-mesh, bands at 53 k-points) on 4 vCPUs, summing to 29 s.", "r²SCAN DFPT permittivity and Born charges with their ground state (14 atoms, 6×6×6 k-mesh, 6×6×6 k-mesh for the field's response in a reduced basis): 50 s on 16 vCPUs (AMD EPYC).", "BSE@r²SCAN singlet and triplet excitons with their ground state and RPA screening, 5 runs (14 atoms): from 24 s (4×4×4 k-mesh, 12 valence and 8 conduction bands, 105 empty bands in the screening, 50 eV screening cutoff) to 9.7 min (7×7×7 k-mesh, 12 valence and 8 conduction bands, 105 empty bands in the screening, 50 eV screening cutoff) on 16 vCPUs, summing to 15 min.", "BSE@G₀W₀@r²SCAN singlet exciton with its quasiparticle energies and ground state (14 atoms, 6×6×6 k-mesh, 12 valence and 8 conduction bands, 298 empty bands in the screening, 100 eV screening cutoff): 35 min on 16 vCPUs (Intel Xeon).", "Together these used 14 vCPU-hours."]}}